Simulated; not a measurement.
{"property": "hyperfine couplings of a paramagnetic defect, as ESR and ENDOR would see them", "host": "wurtzite GaN", "formula": "GaN", "defect": "S on a site of N next to a vacancy of Ga", "symbol": "S_N–v_Ga", "charge": 1, "spin_S": "3/2", "method": "Every coupling is calculated by DFT, and not measured, in the plane-wave PAW program VASP 6.6.1 (a patched build), with the tensors as in Szász, Hornos, Marsman and Gali (Phys. Rev. B 88, 075202). Each is under its method's name: the screened hybrid HSE06; DD-PBE0, an unscreened hybrid with a share of 1/ε∞ = 0.184 of exact exchange (with ε∞ from r²SCAN in our DFT code); the meta-GGA r²SCAN; or the GGA PBEsol. With less exact exchange a trapped carrier tends to spread further. The cell has 156 sites, on r²SCAN's lattice from our DFT code, with the Γ point alone, a cutoff of 405 eV and the PAW files Ga_d_GW, N and S_GW. The starting structure and the spin came from an earlier search over sites, shapes and spins, in r²SCAN and HSE06 in our DFT code. HSE06 relaxed it at that spin, aiming at forces under 0.05 eV/Å. Each method was then made self-consistent at that one structure and spin, from HSE06's orbitals. To show the one k-point's error, which is probably smaller in the hybrids, PBEsol was also run on a 2×2×2 Monkhorst–Pack mesh. The contact term includes VASP's perturbative term for the core's polarisation at N, which VASP finds with a GGA's potential in every method. It leaves out the frozen core's polarisation at Ga and S. No zero-field splitting is given, since this method can't give one for spins on heavier atoms or on separate anions. The calculation is scalar-relativistic, with no spin–orbit coupling, and so has no g shift and no orbital term. It has no vibrations either. Nuclear spins, moments and abundances are from EasySpin's table, after Stone (IAEA INDC(NDS)-0658 and 0650).", "lab_check": "For nuclei other than transition-metal guests' own, the method passed its check against 73 measured couplings of 45 centres: HSE06's median error in a coupling's size was 7%, with 65 within 30%. DD-PBE0's was 7%, r²SCAN's 10% and PBEsol's 19%. HSE06's median error in 16 measured quadrupole couplings' sizes was 8%, and 58 of 71 centres had the point group of their source's model. Signs weren't checked, and many of the measured values were read from abstracts or from others' tables. Another 8 measured centres have no finished calculation.", "known_error": "In tests in HSE06 on a few centres, the largest coupling of the atom with the most spin changed by up to 7% in a cell twice as large (5 centres, in SiC, AlN, Si₃N₄ and HfO₂), by up to 3% with a higher cutoff and finer grids (9 centres), and by under 1% when relaxed further (10). In the first two of those tests, weaker couplings changed by up to 11% and 6%. All of those were at the Γ point. For five more centres in smaller cells of InGaZnO₄, In₂O₃ and ZnO, three of them at a mean-value point, the higher cutoff and finer grids changed none by over 4%. In narrower gaps the spin reaches further, and the errors are larger: for Se⁺ in Si, in PBEsol, 512 sites on a mesh changed the nearest Si's coupling by about 20%, and a weaker one by over a factor of two. Each PAW file was tested on a few small radicals or free ions, against all-electron X2C in PySCF in the same functional, with the coupling's operator by our own code. Each isotope below has VASP's error in a for the worst test with s-like spin, and for the worst with pure p or d spin, whose a comes from polarisation alone, where there was such a test. Those errors are percentages of the all-electron HSE06 value, and a positive one lies on the side away from zero. With p or d spin, much of r²SCAN's and PBEsol's difference from HSE06 in a is this error in the core's treatment, so b and the atoms' spins compare the functionals more fairly. The field gradients weren't tested in that way. Quadrupole couplings of B, Zn, Ga, Ge and In may be somewhat off. Searching 61 defects again, with three times the random moves, found a lower state at 7 of their 183 stable charges (4%).", "definitions": "Couplings are for H = S·A·I, with the state's whole spin S, and include the sign of the isotope's magnetic moment. The isotropic part a is the contact term. The axial part b is half of the dipolar principal value of largest size, so an axial tensor has a + 2b along its axis and a − b across it. At g = 2, 28.0 MHz splits a line by 1 mT. Vzz is the electric field gradient's principal value of largest size, and η is |Vxx − Vyy|/|Vzz|. In the methods other than HSE06, b and Vzz are from the principal values whose axes lie nearest to HSE06's. An atom's spin is the net spin, in electrons, of all the space that is nearer to it than to any other atom, so a vacancy's is shared among its neighbours. The parts by angular momentum are those within its PAW sphere, which misses much of a diffuse orbital and can take in some of a neighbour's. Places are in Å from the defect's middle. They and the axes are in the Cartesian frame of the primitive cell below. A small v is a vacancy.", "notes": ["Another state, with Sz = 1/2, was relaxed too, and in HSE06 lies 0.01 eV above this one, which is too close to tell which is the ground state. That one has opposed spins, and so is a mixture of spin states, whose own energies usually lie further apart."], "structure_in_HSE06": {"in_words": "One S lies 0.47 Å from a 4-fold site of N, with 3 Ga at 2.29 Å. A 4-fold site of Ga is empty, 1.48 Å from the S.", "atoms_as_element_x_y_z_spin": ["S 0.00 0.00 0.74 0.10", "N 0.00 -2.11 -1.46 0.85", "N -1.83 1.05 -1.46 0.85", "N 1.83 1.05 -1.46 0.85", "Ga 0.00 -2.00 1.87 0.01", "Ga 1.73 1.00 1.87 0.01", "Ga -1.73 1.00 1.87 0.01"]}, "spin_on_all_atoms_by_element": {"HSE06": {"Ga": -0.01, "N": 2.91, "S": 0.1}, "DD-PBE0": {"Ga": 0.0, "N": 2.89, "S": 0.11}, "r²SCAN": {"Ga": -0.02, "N": 2.9, "S": 0.12}, "PBEsol": {"Ga": 0.04, "N": 2.81, "S": 0.15}, "PBEsol on the mesh": {"Ga": 0.05, "N": 2.8, "S": 0.15}}, "isotopes": {"³³S": {"I": "3/2", "γ/2π_MHz/T": 3.272, "Q_barn": -0.0678, "natural_abundance_percent": 0.76, "tests_on_radicals": {"with s-like spin": {"all_electron_a_in_HSE06_MHz": 230, "VASP's_error_percent": {"HSE06": 1, "r²SCAN": -3, "PBEsol": 3}}, "with pure p spin": {"all_electron_a_in_HSE06_MHz": 34.3, "VASP's_error_percent": {"HSE06": -1, "r²SCAN": -18, "PBEsol": 18}}, "VASP's_error_in_b_in_HSE06_percent": 0}}, "¹⁴N": {"I": "1", "γ/2π_MHz/T": 3.078, "Q_barn": 0.02044, "natural_abundance_percent": 99.632, "tests_on_radicals": {"with s-like spin": {"all_electron_a_in_HSE06_MHz": 127, "VASP's_error_percent": {"HSE06": 2, "r²SCAN": 13, "PBEsol": 5}}, "with pure p spin": {"all_electron_a_in_HSE06_MHz": 26.2, "VASP's_error_percent": {"HSE06": 6, "r²SCAN": 67, "PBEsol": 22}}, "VASP's_error_in_b_in_HSE06_percent": 3}}, "⁶⁹Ga": {"I": "3/2", "γ/2π_MHz/T": 10.248, "Q_barn": 0.171, "natural_abundance_percent": 60.108, "tests_on_radicals": {"with s-like spin": {"all_electron_a_in_HSE06_MHz": 1783, "VASP's_error_percent": {"HSE06": -1, "r²SCAN": -3, "PBEsol": 0}}, "with pure p spin": {"all_electron_a_in_HSE06_MHz": -310, "VASP's_error_percent": {"HSE06": 22, "r²SCAN": 31, "PBEsol": 5}}, "VASP's_error_in_b_in_HSE06_percent": -2}}}, "about_the_shells": "No symmetry was imposed on the runs. The approximate point group has those of the crystal's operations that keep the nearby atoms within 0.07 Å (0.2 Å in a flexible network, if its bonds match), and the main spins and their couplings within 15%, in HSE06 or on a mesh if one was run. Spins and tensors are averaged over it, since the supercell and its k-point often have less symmetry than the defect. Where they split like nuclei by more than that, the group found is too low. A shell is the nuclei of one element that lie about as far from the defect's middle and whose principal values match within about 5% of the largest, by symmetry or by chance. Its values are their mean, and its place, neighbours and axis are those of one of them. Only the defect's own atoms, those with the most spin and the most strongly coupled are given, and none that lies nearly as close to the defect's image in the next cell. The values are for one frozen structure, whose spin can be gathered on fewer atoms than ESR finds. A real centre that hops or tunnels between like distortions shows their average, and one on another of the host's sites may differ.", "approximate_point_group": "C3v", "shells": [{"nucleus": "³³S", "count": 1, "role": "the defect's own", "place_Å": "0.00 0.00 0.74", "from_the_nearest_atom_with_the_most_spin_Å": 3.04, "neighbours": "3 Ga at 2.29 Å", "spin_on_each_atom": {"HSE06": 0.102, "DD-PBE0": 0.111, "r²SCAN": 0.117, "PBEsol": 0.152, "PBEsol on the mesh": 0.152}, "spin_in_its_sphere_in_HSE06": {"s": 0.016, "p": 0.064, "d": 0.002}, "isotropic_a_MHz": {"HSE06": 25.3, "DD-PBE0": 25.3, "r²SCAN": 28.0, "PBEsol": 25.3, "PBEsol on the mesh": 26.3}, "axial_b_MHz": {"HSE06": 2.11, "DD-PBE0": 2.27, "r²SCAN": 2.33, "PBEsol": 2.85, "PBEsol on the mesh": 2.91}, "principal_values_in_HSE06_MHz": [29.6, 23.2, 23.2], "axis_of_b_in_HSE06": "0.00 0.00 1.00", "quadrupole_coupling_eQVzz/h_MHz": {"HSE06": -0.1, "DD-PBE0": -0.42, "r²SCAN": -0.66, "PBEsol": -1.73, "PBEsol on the mesh": -1.66}}, {"nucleus": "¹⁴N", "count": 3, "role": "the one with the most spin in HSE06", "place_Å": "-1.83 1.05 -1.46", "neighbours": "3 Ga at 1.93 to 1.94 Å", "spin_on_each_atom": {"HSE06": 0.854, "DD-PBE0": 0.834, "r²SCAN": 0.825, "PBEsol": 0.71, "PBEsol on the mesh": 0.725}, "spin_in_its_sphere_in_HSE06": {"s": 0.024, "p": 0.546}, "isotropic_a_MHz": {"HSE06": 12.2, "DD-PBE0": 11.2, "r²SCAN": 20.5, "PBEsol": 8.43, "PBEsol on the mesh": 8.59}, "core's_part_of_a_in_HSE06_MHz": -13.2, "axial_b_MHz": {"HSE06": 13.0, "DD-PBE0": 12.7, "r²SCAN": 12.7, "PBEsol": 10.6, "PBEsol on the mesh": 10.9}, "principal_values_in_HSE06_MHz": [38.1, -0.76, -0.76], "axis_of_b_in_HSE06": "0.81 -0.47 0.35", "quadrupole_coupling_eQVzz/h_MHz": {"HSE06": 4.24, "DD-PBE0": 4.1, "r²SCAN": 3.95, "PBEsol": 2.96, "PBEsol on the mesh": 3.12}, "η_in_HSE06": 0.02}, {"nucleus": "⁶⁹Ga", "count": 6, "place_Å": "-1.59 2.82 -0.72", "from_the_nearest_atom_with_the_most_spin_Å": 1.93, "neighbours": "4 N at 1.93 to 1.94 Å", "spin_on_each_atom": {"HSE06": -0.006, "DD-PBE0": -0.005, "r²SCAN": -0.007, "PBEsol": -0.002, "PBEsol on the mesh": -0.002}, "spin_in_its_sphere_in_HSE06": {"s": -0.006, "p": -0.011, "d": 0.009}, "isotropic_a_MHz": {"HSE06": -35.0, "DD-PBE0": -33.7, "r²SCAN": -36.3, "PBEsol": -30.8, "PBEsol on the mesh": -30.3}, "axial_b_MHz": {"HSE06": 0.32, "DD-PBE0": 0.31, "r²SCAN": 0.43, "PBEsol": 0.6, "PBEsol on the mesh": 0.6}, "principal_values_in_HSE06_MHz": [-35.5, -35.1, -34.3], "axis_of_b_in_HSE06": "0.88 -0.11 0.46", "quadrupole_coupling_eQVzz/h_MHz": {"HSE06": 9.38, "DD-PBE0": 9.26, "r²SCAN": 8.93, "PBEsol": 8.58, "PBEsol on the mesh": 8.63}, "η_in_HSE06": 0.63}, {"nucleus": "⁶⁹Ga", "count": 3, "place_Å": "-1.59 0.92 -3.38", "from_the_nearest_atom_with_the_most_spin_Å": 1.94, "neighbours": "4 N at 1.93 to 1.94 Å", "spin_on_each_atom": {"HSE06": -0.001, "DD-PBE0": 0.0, "r²SCAN": -0.003, "PBEsol": 0.003, "PBEsol on the mesh": 0.003}, "spin_in_its_sphere_in_HSE06": {"s": -0.005, "p": -0.009, "d": 0.01}, "isotropic_a_MHz": {"HSE06": -32.6, "DD-PBE0": -31.6, "r²SCAN": -35.0, "PBEsol": -29.4, "PBEsol on the mesh": -29.1}, "axial_b_MHz": {"HSE06": 1.29, "DD-PBE0": 1.31, "r²SCAN": 1.27, "PBEsol": 1.4, "PBEsol on the mesh": 1.38}, "principal_values_in_HSE06_MHz": [-34.3, -33.5, -30.0], "axis_of_b_in_HSE06": "0.68 -0.39 -0.62", "quadrupole_coupling_eQVzz/h_MHz": {"HSE06": 11.0, "DD-PBE0": 10.7, "r²SCAN": 10.1, "PBEsol": 8.79, "PBEsol on the mesh": 9.03}, "η_in_HSE06": 0.16}, {"nucleus": "¹⁴N", "count": 6, "place_Å": "-3.20 3.70 -1.38", "from_the_nearest_atom_with_the_most_spin_Å": 2.98, "neighbours": "4 Ga at 1.94 to 1.96 Å", "spin_on_each_atom": {"HSE06": 0.035, "DD-PBE0": 0.038, "r²SCAN": 0.041, "PBEsol": 0.05, "PBEsol on the mesh": 0.049}, "spin_in_its_sphere_in_HSE06": {"s": 0.002, "p": 0.026}, "isotropic_a_MHz": {"HSE06": 1.36, "DD-PBE0": 1.26, "r²SCAN": 1.58, "PBEsol": 1.01, "PBEsol on the mesh": 1.13}, "core's_part_of_a_in_HSE06_MHz": -0.65, "axial_b_MHz": {"HSE06": 0.7, "DD-PBE0": 0.74, "r²SCAN": 0.79, "PBEsol": 0.89, "PBEsol on the mesh": 0.88}, "principal_values_in_HSE06_MHz": [2.75, 0.66, 0.66], "axis_of_b_in_HSE06": "-0.59 0.81 -0.05", "quadrupole_coupling_eQVzz/h_MHz": {"HSE06": -0.07, "DD-PBE0": -0.07, "r²SCAN": -0.07, "PBEsol": -0.09, "PBEsol on the mesh": -0.09}}, {"nucleus": "⁶⁹Ga", "count": 3, "place_Å": "4.78 2.76 -0.74", "from_the_nearest_atom_with_the_most_spin_Å": 3.49, "neighbours": "4 N at 1.94 to 1.95 Å", "spin_on_each_atom": {"HSE06": -0.001, "DD-PBE0": -0.001, "r²SCAN": -0.001, "PBEsol": -0.001, "PBEsol on the mesh": -0.001}, "spin_in_its_sphere_in_HSE06": {"p": -0.001}, "isotropic_a_MHz": {"HSE06": -2.32, "DD-PBE0": -2.44, "r²SCAN": -3.0, "PBEsol": -3.81, "PBEsol on the mesh": -3.54}, "axial_b_MHz": {"HSE06": 0.19, "DD-PBE0": 0.2, "r²SCAN": 0.21, "PBEsol": 0.22, "PBEsol on the mesh": 0.23}, "principal_values_in_HSE06_MHz": [-2.58, -2.45, -1.94], "axis_of_b_in_HSE06": "0.86 0.50 0.13", "quadrupole_coupling_eQVzz/h_MHz": {"HSE06": 2.29, "DD-PBE0": 2.24, "r²SCAN": 2.24, "PBEsol": 2.01, "PBEsol on the mesh": 2.08}, "η_in_HSE06": 0.1}, {"nucleus": "⁶⁹Ga", "count": 1, "place_Å": "0.00 0.00 -5.94", "from_the_nearest_atom_with_the_most_spin_Å": 4.95, "neighbours": "4 N at 1.94 to 1.98 Å", "spin_on_each_atom": {"HSE06": 0.0, "DD-PBE0": 0.0, "r²SCAN": 0.0, "PBEsol": 0.0, "PBEsol on the mesh": 0.0}, "isotropic_a_MHz": {"HSE06": -2.33, "DD-PBE0": -2.41, "r²SCAN": -3.0, "PBEsol": -3.06, "PBEsol on the mesh": -2.35}, "axial_b_MHz": {"HSE06": 0.19, "DD-PBE0": 0.2, "r²SCAN": 0.18, "PBEsol": 0.11, "PBEsol on the mesh": 0.14}, "principal_values_in_HSE06_MHz": [-2.52, -2.52, -1.95], "axis_of_b_in_HSE06": "0.00 0.00 1.00", "quadrupole_coupling_eQVzz/h_MHz": {"HSE06": 9.13, "DD-PBE0": 8.96, "r²SCAN": 8.77, "PBEsol": 7.57, "PBEsol on the mesh": 7.82}, "η_in_HSE06": 0.0}, {"nucleus": "⁶⁹Ga", "count": 3, "place_Å": "1.73 1.00 1.87", "from_the_nearest_atom_with_the_most_spin_Å": 3.32, "neighbours": "3 N at 1.92 to 1.93 Å and 1 S at 2.29 Å", "spin_on_each_atom": {"HSE06": 0.007, "DD-PBE0": 0.008, "r²SCAN": 0.008, "PBEsol": 0.01, "PBEsol on the mesh": 0.011}, "spin_in_its_sphere_in_HSE06": {"p": 0.004, "d": 0.001}, "isotropic_a_MHz": {"HSE06": 0.11, "DD-PBE0": -0.24, "r²SCAN": -0.86, "PBEsol": -1.95, "PBEsol on the mesh": -1.37}, "axial_b_MHz": {"HSE06": 0.96, "DD-PBE0": 1.03, "r²SCAN": 1.03, "PBEsol": 1.28, "PBEsol on the mesh": 1.36}, "principal_values_in_HSE06_MHz": [2.02, -1.05, -0.64], "axis_of_b_in_HSE06": "0.81 0.47 0.36", "quadrupole_coupling_eQVzz/h_MHz": {"HSE06": 31.6, "DD-PBE0": 31.5, "r²SCAN": 30.6, "PBEsol": 30.3, "PBEsol on the mesh": 30.6}, "η_in_HSE06": 0.19}], "agreement_between_methods": {"about": "Each is against HSE06. The overlap is 1 − Σ|s − s′|/Σ(|s| + |s′|) over all atoms, and is 1 where their spins are the same. The counts and the mean are over the shells above that have a principal value of 5 MHz or more in HSE06, and the mean is of the changes' sizes, in the principal value whose axis lies nearest to that of HSE06's largest.", "DD-PBE0": {"overlap_of_the_atoms'_spins": 0.98, "shells_with_the_same_sign_of_a": "4 of 4", "same_strongest_shell": true, "mean_change_in_the_largest_principal_value_percent": 3}, "r²SCAN": {"overlap_of_the_atoms'_spins": 0.97, "shells_with_the_same_sign_of_a": "4 of 4", "same_strongest_shell": true, "mean_change_in_the_largest_principal_value_percent": 10}, "PBEsol": {"overlap_of_the_atoms'_spins": 0.86, "shells_with_the_same_sign_of_a": "4 of 4", "same_strongest_shell": false, "mean_change_in_the_largest_principal_value_percent": 12}}, "host_crystal": {"space_group": "P6_3mc", "primitive_cell_Å": ["3.1839 0.0000 0.0000", "-1.5920 2.7574 0.0000", "0.0000 0.0000 5.1846"], "supercell_matrix": [[3, -1, 1], [-2, -3, 2], [1, -2, -2]], "nearest_image_Å": 12.6}, "run_times": ["a rough start in PBEsol or PBEsol+U, an HSE06 relaxation, and the couplings in HSE06 and then in the three other methods, and in PBEsol on a mesh, in VASP (155 atoms): 4,830 s on 32 vCPUs (Intel Xeon).", "a rough start in PBEsol or PBEsol+U and an HSE06 relaxation of the other state, in VASP (155 atoms): 1,356 s on 32 vCPUs (Intel Xeon)."]}